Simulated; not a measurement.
{"formula": "Hf2MoGa", "space_group": "P4/mmm", "property": "relaxed structure and formation energy", "method": {"name": "r²SCAN", "program": "dft", "known_error": "On alloys and other crystals with few anions or none in our tests, it missed measured formation enthalpies by 0.05 eV per atom and volumes by 1.5% on average. Its competing phases and elements may have used any of our builds. Put on one zero, their energies agreed within 0.13 meV per atom in nine of ten, but about one magnetic run in fifty ended in another state."}, "notes": ["A learned potential took the relaxation's first steps, and DFT finished it. No distortion of lower symmetry was looked for, except any that an order of spins or orbitals brings, so the crystal may be unstable against one.", "The values with spin–orbit coupling rest on a further run, with no atom moved. All the others leave it out.", "The hull is built from a list of measured and predicted phases of these elements, in the same method. Most of those were relaxed by a learned potential and then loosely by DFT, which in a few left the potential's cell as it was.", "In our tests the cohesive energies of 22 transition metals missed by 0.4 eV per atom on average, and a compound carries its elements' errors in proportion.", "The states at the Fermi level are averaged over about 0.1 eV.", "The formation energy is relative to hcp Hf, bcc Mo and α-Ga.", "Our list of phases has no other structure of this formula, so none was compared."], "values": {"formation_energy_eV_per_atom": -0.374, "energy_above_hull_meV_per_atom": 21, "cohesive_energy_eV_per_atom": 5.67, "band_gap_eV": 0.0, "states_at_fermi_level_per_eV_per_atom": 0.52, "unenhanced_sommerfeld_coefficient_mJ_per_K2_per_mol_of_atoms": 1.22, "density_g_per_cm3": 11.86, "volume_Å3_per_atom": 18.29, "magnetic_order": "none", "formation_energy_with_spin_orbit_eV_per_atom": -0.377, "band_gap_with_spin_orbit_eV": 0.0, "states_at_fermi_level_with_spin_orbit_per_eV_per_atom": 0.53, "dimensions_of_bonding": 3, "is_polar": false, "nearest_neighbours_Å": {"Hf–Mo": 2.85, "Hf–Ga": 2.91}, "neighbours": {"Hf": "4 Mo at 2.85 Å, 4 Ga at 2.91 Å and 6 Hf (1 at 3.05, 1 at 3.26 and 4 at 3.41 Å)", "Mo": "8 Hf at 2.85 Å and 2 Ga at 3.15 Å", "Ga": "8 Hf at 2.91 Å and 2 Mo at 3.15 Å"}, "shortest_distances_of_other_pairs_Å": {"Mo–Mo": 3.41, "Ga–Ga": 3.41}, "lowest_mixture_of_other_formulas": [{"formula": "Hf5Ga3", "space_group": "P6_3/mcm", "share_of_atoms": 0.5, "formation_energy_eV_per_atom": -0.513, "structure_is_from": "the Materials Project"}, {"formula": "HfMo2", "space_group": "Fd-3m", "share_of_atoms": 0.375, "formation_energy_eV_per_atom": -0.166, "structure_is_from": "the Materials Project"}, {"formula": "HfGa", "space_group": "I4_1/amd", "share_of_atoms": 0.125, "formation_energy_eV_per_atom": -0.604, "structure_is_by_analogy": true}], "energy_above_that_mixture_meV_per_atom": 21}, "structure": {"cell": {"a": 3.406, "c": 6.305}, "sites": [["Hf", "2g", 0, 0, 0.2417], ["Mo", "1c", 0.5, 0.5, 0], ["Ga", "1d", 0.5, 0.5, 0.5]], "relaxed_in": "r²SCAN", "before_relaxation": {"source": "a calculated one from the Alexandria database", "space_group": "P4/mmm", "cell": {"a": 3.42, "c": 6.339}, "sites": [["Hf", "2g", 0, 0, 0.2416], ["Mo", "1c", 0.5, 0.5, 0], ["Ga", "1d", 0.5, 0.5, 0.5]]}}, "notes_on_the_results": {"notes": ["The HfGa in the mixture lies 29 meV per atom below a measured form, which is in space group Pbcm (COD 1522450).", "No lower state came from starting with parallel or opposed spins."]}, "run_times": {"relaxation_and_ground_state": ["The learned potential PET-MAD, first guess at the structure, which DFT may not use (4 atoms): 12 s on 4 vCPUs (AMD EPYC).", "r²SCAN single point, 10 runs: from 6 s (4 atoms, 400 k-points, light settings) to 24 s (8 atoms, 250 k-points, spin-polarised, light settings) on 4 vCPUs (AMD EPYC), summing to 1.9 min.", "r²SCAN relaxation (4 atoms, 486 k-points, 4 steps): 12 s on 4 vCPUs (AMD EPYC).", "r²SCAN relaxation (4 atoms, 2,744 k-points, 5 steps): 16 s on 16 vCPUs (AMD EPYC).", "r²SCAN single point with band energies (4 atoms, 576 k-points, bands at 269 k-points): 17 s on 4 vCPUs (AMD EPYC).", "r²SCAN single point with density of states (4 atoms, 2,000 k-points): 16 s on 4 vCPUs (AMD EPYC).", "r²SCAN+SOC single point with density of states (4 atoms, 2,000 k-points): 15 s on 16 vCPUs (AMD EPYC).", "Together these used 20 vCPU-minutes."]}}